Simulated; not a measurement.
{"formula": "Tl3Pr2AcS6", "space_group": "C2/m", "property": "orbital make-up of the electronic states", "method": {"name": "r²SCAN+rVV10, with Löwdin's projections of the states", "program": "our DFT code", "known_error": "In our tests on 61 crystals, our DFT code and VASP agreed within 0.05 eV on a centre and 1 point on a share nine times in ten, but another choice of orbitals often changes a share by 10 to 60% of itself, and typically moves a centre by 0.1 eV, or by 0.3 for an early metal's d and 0.7 for a metal's p."}, "notes": ["Our DFT code projects the states on free atoms' orbitals, made orthogonal by Löwdin's method, and our own script averages over energy, so counts and shares are approximate.", "A shell's centre is the mean energy of the middle 80% of its filled states, over all its element's atoms, and its marks are the means around their 10% and 90% points. Its count includes its share of the bonds, so a formally empty shell has one too.", "Energies are from the valence-band top, and states are counted down to −12 eV, or −17 for Tl 6s, Tl 6p, Pr 5d, Ac 6d and S 3p. A shell may have gaps between its marks, so its centre is a mean and needn't be a level. Weight in a distant band can pull a mark far out, and the centre too.", "The shares of the highest filled and the lowest empty state are means over any states that are degenerate with them. Those within 0.3 eV can differ, since a flatter band nearby can outweigh that state.", "The rest of the states lies in shells that aren't named, such as most elements' outer s, or in no orbital, as between the atoms. Most metals' empty p shells aren't projected on, so their neighbours' counts and shares take in part of that weight.", "The d shells of Pr and Ac are wide enough to take in part of the neighbours' states, so their weight in the filled states can be too high.", "The f shell of Ac is empty in the free atom, so its count is mixed in from other states, and its weight in the filled states depends much on the projection.", "These states are calculated without spin–orbit coupling, which would split Tl 6p.", "The remaining notes are on the crystal's structure and ground state.", "Pr is calculated as trivalent, with its 4f electrons held in the core, so their moment and levels are left out. Its PAW file is pslibrary's, regenerated with an added f projector that was set by agreement with VASP.", "The gap in r²SCAN+rVV10 is typically 20 to 30% too narrow, by our tests.", "The ground state's values with spin–orbit coupling are our DFT code's without it, plus the changes that VASP finds in r²SCAN, since our DFT code can't add it with our PAW files that hold 4f electrons in the core."], "values": {"filled_shells": {"Tl 6s": {"electrons_per_atom": 1.9, "centre_eV": -4.32, "lower_mark_eV": -5.6, "upper_mark_eV": -1.0}, "Tl 6p": {"electrons_per_atom": 0.9, "centre_eV": null, "lower_mark_eV": null, "upper_mark_eV": -1.8}, "Pr 5d": {"electrons_per_atom": 1.8, "centre_eV": null, "lower_mark_eV": null, "upper_mark_eV": -1.4}, "Ac 6d": {"electrons_per_atom": 1.8, "centre_eV": null, "lower_mark_eV": null, "upper_mark_eV": -1.5}, "Ac 5f": {"electrons_per_atom": 0.5, "centre_eV": -3.23, "lower_mark_eV": -11.2, "upper_mark_eV": -1.1}, "S 3p": {"electrons_per_atom": 4.7, "centre_eV": -2.19, "lower_mark_eV": -3.7, "upper_mark_eV": -1.2}}, "shares_within_0.3_eV_of_the_valence_band_top_percent": {"S 3p": 72, "Tl 6s": 20, "Ac 5f": 2, "Pr 5d": 1, "Tl 6p": 1, "the rest": 3}, "shares_within_0.3_eV_of_the_conduction_band_bottom_percent": {"Pr 5d": 52, "Ac 6d": 20, "S 3p": 13, "Tl 6p": 4, "Ac 5f": 1, "the rest": 10}, "shares_of_the_highest_filled_state_percent": {"S 3p": 74, "Tl 6s": 21, "Ac 5f": 3, "the rest": 2}, "shares_of_the_lowest_empty_state_percent": {"Pr 5d": 55, "Ac 6d": 22, "S 3p": 12, "the rest": 10}}, "structure": {"cell": {"a": 7.38, "b": 12.773, "c": 7.784, "beta": 108.39}, "sites": [["Tl", "2a", 0, 0, 0], ["Tl", "4g", 0, 0.3337, 0], ["Pr", "4h", 0, 0.1666, 0.5], ["Ac", "2d", 0, 0.5, 0.5], ["S", "4i", 0.2263, 0, 0.7091], ["S", "8j", 0.2423, 0.3282, 0.7119]], "relaxed_in": "r²SCAN+rVV10", "starting_structure": "a calculated one from the Alexandria database"}, "ground_state": {"method": "r²SCAN+rVV10", "program": "our DFT code", "energy_above_hull_meV_per_atom": 17, "magnetic_order_without_4f_moments": "none"}, "notes_on_the_results": {"notes": ["Part of Tl 6p lies far down, among the s bands, which pull its lower mark down to −11.9 eV, and can pull its centre too, which comes out at −4.17 eV, so neither is given as a value.", "Part of Pr 5d lies far down, among the s bands, which pull its lower mark down to −11.2 eV, and can pull its centre too, which comes out at −3.36 eV, so neither is given as a value.", "Part of Ac 6d lies far down, among the s bands, which pull its lower mark down to −12.1 eV, and can pull its centre too, which comes out at −4.10 eV, so neither is given as a value."]}, "run_times": {"this_property": ["Our DFT code, r²SCAN+rVV10 single point with density of states (12 atoms, 4×4×4 k-mesh, 648-point k-mesh for the density of states): 32 s on 16 vCPUs (Intel Xeon)."]}}